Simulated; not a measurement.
{"material": "Rh(001) on Ti₂N(111) (anti-rutile structure)", "family": "metal films on ceramics with which they would react", "design": {"metal": "Rh(001)", "substrate": "Ti2N(111)"}, "interface": "Rh(001) on Ti₂N(111) (anti-rutile structure)", "metal_structure": "fcc", "model": "A clean film on a clean face, at 0 K. It is strained to a common cell with at least six of its atoms to a layer, and never to a smaller one or a multiple of that, even where the two lattices match, so it usually meets the face at many different sites. The work of adhesion is the work to part them, or twice the metal's surface energy if that is less. The contact angle follows from it by the Young–Dupré equation.", "method": "r²SCAN+rVV10 with PAW at 450 eV, in the DFT code. The learned potential PET-MAD searched for the face's reconstruction and the film's placing, and DFT relaxed the lowest that it found, with the ceramic's lower half held and the film's outer layers rigid. There is no dipole correction. Each material's crystal and surface energy, and an insulator's band edges, were calculated once beforehand, and aren't among this design's timed runs.", "check_against_measurements": {"summary": "This method failed its check. On 45 pairs that would react, changes in the work of adhesion were 1.3 J/m² from those of liquid drops, mostly read at second hand, where 0.45 was allowed and predicting none gives 0.94. Under half of the large changes had the right sign. The drops' works were divided by 0.78, for temperature. A real drop lies on the products of its reaction, while this film lies on the unreacted crystal. The angle was not scored, and the height and any barrier are unchecked.", "properties": {}}, "work_of_adhesion_J_per_m2": 4.52, "work_to_part_J_per_m2": 4.52, "work_to_part_before_sides_relax_J_per_m2": 5.38, "work_to_part_by_PET_MAD_J_per_m2": 3.84, "given_back_as_sides_relax_J_per_m2": {"film": 0.3, "ceramic": 0.56}, "contact_angle_degrees": 62, "metal_surface_energy_J_per_m2": 3.08, "ceramic_surface_energy_mean_of_both_faces_J_per_m2": 2.54, "first_layer_above_highest_ceramic_atom_angstrom": 1.97, "first_layer_to_nearest_ceramic_atom": {"Rh–Ti": {"least_angstrom": 2.36, "mean_angstrom": 2.49, "film_atoms": 9, "film_atoms_near_the_least": 9, "near_means_within_angstrom": 0.35}, "Rh–N": {"least_angstrom": 2.15, "mean_angstrom": 2.9, "film_atoms": 9, "film_atoms_near_the_least": 2, "near_means_within_angstrom": 0.35}}, "in_the_top_angstrom_of_a_cell_of_the_bare_face": "2 N and 4 Ti", "area_angstrom2": 64.2, "film_principal_strains": [0.0339, -0.0385], "angle_as_laid_between_film_shortest_in_plane_bond_and_face_shortest_repeat_degrees": 28.5, "k_mesh": [5, 3, 1], "crystals": ["Ti₂N is indexed in P42/mnm, with a = 4.925 Å, c = 3.019 Å, as DFT relaxed it. It started from the Crystallography Open Database's entry 1100031, which PET-MAD relaxed first."], "structure_relaxed_by_PET_MAD": {"cell_angstrom": [[5.776, 0.0, 0.0], [-2.622, 11.114, 0.0], [0.0, 0.0, 25.985]], "elements": ["Ti", "Ti", "Ti", "Ti", "Ti", "Ti", "N", "N", "Ti", "Ti", "N", "N", "Ti", "Ti", "N", "N", "Ti", "Ti", "Ti", "Ti", "Ti", "Ti", "N", "N", "Ti", "Ti", "Ti", "Ti", "Ti", "Ti", "N", "N", "Ti", "Ti", "N", "N", "Ti", "Ti", "Ti", "Ti", "Ti", "Ti", "N", "N", "Ti", "Ti", "N", "N", "Rh", "Rh", "Rh", "Rh", "Rh", "Rh", "Rh", "Rh", "Rh", "Rh", "Rh", "Rh", "Rh", "Rh", "Rh", "Rh", "Rh", "Rh", "Rh", "Rh", "Rh", "Rh", "Rh", "Rh", "Rh", "Rh", "Rh", "Rh", "Rh", "Rh", "Rh", "Rh", "Rh", "Rh", "Rh", "Rh"], "positions_angstrom": [[2.951, 2.21, 5.558], [-1.248, 7.767, 5.558], [0.097, 2.614, 5.78], [1.674, 8.171, 5.78], [4.093, 4.924, 5.756], [-0.106, 10.481, 5.756], [1.325, 1.003, 5.5], [2.902, 6.56, 5.5], [1.266, 5.348, 5.914], [2.843, 10.905, 5.914], [4.2, 3.179, 6.795], [0.001, 8.736, 6.795], [1.386, 1.049, 7.736], [2.963, 6.606, 7.736], [1.295, 5.35, 7.95], [2.872, 10.907, 7.95], [4.272, 1.461, 7.94], [0.072, 7.018, 7.94], [2.548, 3.717, 7.915], [-1.65, 9.274, 7.915], [-0.356, 4.132, 8.15], [1.222, 9.689, 8.15], [2.622, 1.981, 9.091], [-1.577, 7.538, 9.091], [1.442, 5.343, 10.014], [3.035, 10.893, 10.03], [2.758, 0.331, 10.353], [4.338, 5.923, 10.38], [0.899, 2.496, 10.14], [2.479, 8.056, 10.161], [-0.265, 4.199, 10.253], [1.34, 9.748, 10.26], [3.784, 3.079, 10.383], [-0.418, 8.68, 10.375], [0.892, 0.894, 11.398], [2.487, 6.446, 11.383], [-0.163, 4.14, 12.358], [1.468, 9.667, 12.525], [2.866, 4.818, 12.596], [-1.228, 10.436, 12.76], [4.936, 1.288, 12.506], [0.746, 6.935, 12.458], [3.891, 3.073, 12.474], [-0.33, 8.628, 12.327], [2.163, 2.03, 12.639], [3.723, 7.573, 12.749], [-1.032, 5.866, 12.564], [3.206, 0.32, 12.348], [5.273, 6.126, 14.654], [2.863, 5.251, 14.918], [6.685, 3.664, 14.482], [3.922, 8.902, 14.839], [1.674, 7.638, 14.644], [2.748, 11.267, 14.646], [6.264, 10.031, 14.913], [1.521, 13.928, 14.61], [5.047, 12.409, 14.899], [6.898, 5.785, 16.7], [4.696, 4.474, 16.681], [2.417, 3.26, 16.709], [5.714, 8.193, 16.648], [3.453, 6.985, 16.711], [4.478, 10.692, 16.762], [2.233, 9.43, 16.737], [3.249, 13.188, 16.621], [1.026, 11.901, 16.694], [5.2, 6.356, 18.591], [2.924, 5.121, 18.591], [6.424, 3.887, 18.591], [3.975, 8.826, 18.591], [1.699, 7.591, 18.591], [2.751, 11.296, 18.591], [6.251, 10.061, 18.591], [1.527, 13.765, 18.591], [5.027, 12.53, 18.591], [6.95, 5.739, 20.485], [4.674, 4.504, 20.485], [2.398, 3.269, 20.485], [5.726, 8.209, 20.485], [3.45, 6.974, 20.485], [4.501, 10.678, 20.485], [2.225, 9.443, 20.485], [3.277, 13.148, 20.485], [1.001, 11.913, 20.485]]}, "structure_relaxed_by_DFT": {"cell_angstrom": [[5.776, 0.0, 0.0], [-2.622, 11.114, 0.0], [0.0, 0.0, 25.985]], "elements": ["Ti", "Ti", "Ti", "Ti", "Ti", "Ti", "N", "N", "Ti", "Ti", "N", "N", "Ti", "Ti", "N", "N", "Ti", "Ti", "Ti", "Ti", "Ti", "Ti", "N", "N", "Ti", "Ti", "Ti", "Ti", "Ti", "Ti", "N", "N", "Ti", "Ti", "N", "N", "Ti", "Ti", "Ti", "Ti", "Ti", "Ti", "N", "N", "Ti", "Ti", "N", "N", "Rh", "Rh", "Rh", "Rh", "Rh", "Rh", "Rh", "Rh", "Rh", "Rh", "Rh", "Rh", "Rh", "Rh", "Rh", "Rh", "Rh", "Rh", "Rh", "Rh", "Rh", "Rh", "Rh", "Rh", "Rh", "Rh", "Rh", "Rh", "Rh", "Rh", "Rh", "Rh", "Rh", "Rh", "Rh", "Rh"], "positions_angstrom": [[2.951, 2.21, 5.558], [-1.248, 7.767, 5.558], [0.097, 2.614, 5.78], [1.674, 8.171, 5.78], [4.093, 4.924, 5.756], [-0.106, 10.481, 5.756], [1.325, 1.003, 5.5], [2.902, 6.56, 5.5], [1.266, 5.348, 5.914], [2.843, 10.905, 5.914], [4.2, 3.179, 6.795], [0.001, 8.736, 6.795], [1.386, 1.049, 7.736], [2.963, 6.606, 7.736], [1.295, 5.35, 7.95], [2.872, 10.907, 7.95], [4.272, 1.461, 7.94], [0.072, 7.018, 7.94], [2.548, 3.717, 7.915], [-1.65, 9.274, 7.915], [-0.356, 4.132, 8.15], [1.222, 9.689, 8.15], [2.622, 1.981, 9.091], [-1.577, 7.538, 9.091], [1.428, 5.361, 10.025], [3.023, 10.899, 10.024], [2.734, 0.305, 10.309], [4.31, 5.891, 10.332], [0.913, 2.49, 10.15], [2.504, 8.057, 10.162], [-0.263, 4.196, 10.24], [1.334, 9.74, 10.257], [3.809, 3.044, 10.363], [-0.392, 8.633, 10.361], [0.912, 0.868, 11.393], [2.509, 6.442, 11.388], [-0.155, 4.116, 12.347], [1.452, 9.648, 12.468], [2.864, 4.78, 12.595], [-1.236, 10.416, 12.737], [4.956, 1.265, 12.493], [0.765, 6.886, 12.475], [3.902, 3.044, 12.444], [-0.309, 8.594, 12.32], [2.182, 1.998, 12.642], [3.751, 7.54, 12.74], [-1.032, 5.84, 12.558], [3.204, 0.3, 12.349], [5.258, 6.155, 14.617], [2.876, 5.192, 14.919], [6.657, 3.662, 14.461], [3.917, 8.888, 14.804], [1.679, 7.615, 14.656], [2.749, 11.236, 14.634], [6.252, 10.02, 14.874], [1.529, 13.872, 14.565], [5.037, 12.424, 14.902], [6.907, 5.762, 16.662], [4.693, 4.464, 16.645], [2.415, 3.247, 16.684], [5.71, 8.188, 16.636], [3.447, 6.968, 16.674], [4.481, 10.669, 16.727], [2.236, 9.41, 16.7], [3.254, 13.172, 16.603], [1.02, 11.882, 16.665], [5.196, 6.34, 18.562], [2.92, 5.105, 18.562], [6.421, 3.87, 18.562], [3.972, 8.81, 18.562], [1.696, 7.575, 18.562], [2.748, 11.28, 18.562], [6.248, 10.045, 18.562], [1.523, 13.749, 18.562], [5.024, 12.514, 18.562], [6.946, 5.723, 20.456], [4.67, 4.488, 20.456], [2.394, 3.253, 20.456], [5.722, 8.192, 20.456], [3.446, 6.958, 20.456], [4.498, 10.662, 20.456], [2.222, 9.427, 20.456], [3.273, 13.132, 20.456], [0.997, 11.897, 20.456]]}, "notes_on_the_results": {"warnings": ["By PET-MAD's energies of known phases, these two would react, by 0.38 eV an atom. This is their contact before any new phase has grown."]}, "run_times": ["search of a film's placings with PET-MAD (84 atoms): 66 s on 16 vCPUs (AMD EPYC).", "r²SCAN+rVV10 relaxation of a slab, 5 runs (36 to 84 atoms): 32 to 305 s each on 16 vCPUs (AMD EPYC)."]}